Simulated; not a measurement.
{"reaction": "Bi(OtBu)3 → Bi(OtBu)2 + OtBu", "what": "Loss of OtBu from tris(tert-butoxo)bismuth as a radical, in the gas", "ligands": {"OtBu": "tert-butoxo"}, "about": "Each species is calculated as one uncharged molecule in vacuum, in its lowest form found, whatever its form in a real solid, liquid or vapour. Molecules are chosen to fill series, and some have never been made.", "series": ["Loss of OtBu from M(OtBu)3 as a radical, in the gas", "Loss of X from BiX3 as a radical, in the gas", "Loss of OtBu from Bi(OtBu)Z2 as a radical, in the gas"], "method": {"program": "The DFT code, in Gaussian basis sets, with all electrons and scalar relativity (X2C).", "structures": "Shapes, conformers and spins were searched with the learned potential OrbMol-v2. The lowest few of each spin were then relaxed in PBE0-D3(BJ), which also gave the harmonic vibrations. That used x2c-TZVPPall on C and H, and the energies' basis on other atoms.", "energies": "Single points on those structures, each with a search for lower electronic states, in x2c-TZVPPall (quadruple zeta from K on) with added diffuse functions, and with no counterpoise correction. Open shells are unrestricted, and so is a singlet where that lowers it. Each species has the spin that is lowest in ωB97M-V, which is the main method. ωB97M(2) is a double hybrid.", "thermal_terms": "An ideal gas at 1 bar, of rigid rotors with PBE0-D3(BJ)'s unscaled harmonic vibrations. The entropy of modes under about 100 cm⁻¹ is damped by Grimme's formula. Only one conformer counts, so entropies and free energies of floppy molecules are rough. All the methods share these terms, and the spin–orbit shift.", "charges_and_bond_orders": "Intrinsic charges and spin populations come from the DFT code's own form of intrinsic atomic orbitals, and bond orders are Wiberg–Mayer indices in similar orbitals.", "spin_orbit_coupling": "Its shift is that of self-consistent two-component PBE0, in a triple-zeta basis with spin–orbit core potentials on heavy atoms. A light degenerate radical has its first-order lowering instead, and a free F, Cl or Br atom has its hydride's shift plus that lowering (an atom's from the DFT code's built-in PBE atom)."}, "check_against_measurements": "This reaction counts as unchecked, as the check had too few cases like it. On 36 measured main-group bond enthalpies (nearly all to H, halogens or alkyls, and none of them to Ga or In), ωB97M-V is off by a mean of 10 kJ/mol (3.1%), and passes the marks that were set beforehand.", "check_of_the_search": "Of 139 random reactions that were searched again, with 2.5 times the effort and other random starts, 0 of 263 species and 2 of 32 saddles came out over 4 kJ/mol lower. The largest fall in a barrier was 41 kJ/mol (13%). The reaction enthalpies moved by a mean of 0.1 kJ/mol (0.04%). That leaves out 1 whose repeat hadn't ended.", "products_less_reactants": {"enthalpy_at_298_K_kJ_per_mol": {"ωB97M-V": 273.0, "PBE0-D3(BJ)": 260.9, "r²SCAN-D4": 260.0, "ωB97M(2)": 283.8}, "agreement": "The 4 values agree on its sign. They span 24 kJ/mol, or 9% of ωB97M-V's.", "no_value": {"CCSD(T)": "A run failed, or lacked memory."}, "its_parts_kJ_per_mol": {"ωB97M-V electronic energy": 298.4, "spin–orbit shift": -17.0, "PBE0-D3(BJ) zero-point energy": -9.0, "heating to 298 K": 0.7}, "PBE0-D3(BJ)_entropy_at_298_K_J_per_mol_K": 202, "ωB97M-V_Gibbs_energy_at_1_bar_kJ_per_mol": {"298 K": 213, "500 K": 169, "700 K": 126}, "D3(BJ)_dispersion's_part_of_PBE0's_value_kJ_per_mol": 23.8}, "the_broken_bond_in_PBE0-D3(BJ)": {"ligand": "OtBu", "distances_Å": {"Bi–O": 2.075}, "bond_order": 0.69, "relaxed_force_constant_N_per_m": 238, "ligand's_intrinsic_charge_e": -0.49, "ligand's_Bader_charge_e": -0.61, "electronic_energy_to_part_the_unrelaxed_fragments_kJ_per_mol": 295, "their_relaxation_afterwards_kJ_per_mol": {"the rest": -4, "the ligand": -5}}, "ceilings_on_the_rate": {"method": "A rough ceiling, as no path was searched: the equilibrium constant, times the rate at which the two products would rejoin if every collision of hard spheres 5 Å across did so, and at most kT/h. A barrier to rejoining, a change of spin or the need to line up makes the real rate lower, perhaps by powers of ten. It's the forward rate alone, in the high-pressure limit, so a small molecule at a reactor's pressure can be far slower, and a surface far faster. The rates aren't checked against measurements, and an error of 10 kJ/mol changes one 8-fold at 300 °C. The methods share their entropies, whose error can be tenfold too, and isn't in the spread.", "200 °C": {"log10_of_the_rate_per_s": {"ωB97M-V": -9.6, "PBE0-D3(BJ)": -8.3, "r²SCAN-D4": -8.2, "ωB97M(2)": -10.8}, "spread_across_methods_in_powers_of_ten": 2.6, "in_ωB97M-V": {"set_by": "the products' parting", "ΔH_kJ_per_mol": 271, "log10_of_the_prefactor_of_exp(−ΔH/RT)_per_s": 20.3}}, "300 °C": {"log10_of_the_rate_per_s": {"ωB97M-V": -4.3, "PBE0-D3(BJ)": -3.2, "r²SCAN-D4": -3.1, "ωB97M(2)": -5.3}, "spread_across_methods_in_powers_of_ten": 2.2, "in_ωB97M-V": {"set_by": "the products' parting", "ΔH_kJ_per_mol": 270, "log10_of_the_prefactor_of_exp(−ΔH/RT)_per_s": 20.3}}, "400 °C": {"log10_of_the_rate_per_s": {"ωB97M-V": -0.6, "PBE0-D3(BJ)": 0.3, "r²SCAN-D4": 0.4, "ωB97M(2)": -1.5}, "spread_across_methods_in_powers_of_ten": 1.8, "in_ωB97M-V": {"set_by": "the products' parting", "ΔH_kJ_per_mol": 269, "log10_of_the_prefactor_of_exp(−ΔH/RT)_per_s": 20.2}}}, "species": [{"species": "Bi(OtBu)3", "name": "tris(tert-butoxo)bismuth", "formula": "C12H27BiO3", "spin": "singlet", "starts_relaxed": {"by the learned potential": 48, "by DFT, until clearly higher": 2}, "in_PBE0-D3(BJ)": {"bonds_to_the_centre": [{"ligand": "OtBu", "count": 1, "distances_Å": {"Bi–O": 2.053}, "bond_order": 0.74, "relaxed_force_constant_N_per_m": 262, "ligand's_intrinsic_charge_e": -0.47}, {"ligand": "OtBu", "count": 1, "distances_Å": {"Bi–O": 2.075}, "bond_order": 0.69, "relaxed_force_constant_N_per_m": 238, "ligand's_intrinsic_charge_e": -0.49}, {"ligand": "OtBu", "count": 1, "distances_Å": {"Bi–O": 2.039}, "bond_order": 0.78, "relaxed_force_constant_N_per_m": 268, "ligand's_intrinsic_charge_e": -0.47}], "angles_degrees": {"O–Bi–O": [93, 97, 100]}, "centre's_charge_e": {"intrinsic": 1.43, "Bader": 1.8}, "dipole_moment_D": 2.48, "highest_filled_level_eV": -7.02, "orbital_gap_eV": 6.4, "zero_point_energy_kJ_per_mol": 986.2, "entropy_at_298_K_J_per_mol_K": 650, "strongest_harmonic_infrared_bands_[cm⁻¹,km/mol]": [[968, 444], [1212, 425], [1386, 119], [3047, 106], [3132, 226]], "atoms_Å": "Bi 0.000 0.000 0.000; C -3.785 0.746 1.846; C -2.668 1.271 0.956; C -3.044 1.092 -0.511; C -2.394 2.740 1.251; O -1.513 0.509 1.291; H -3.497 0.836 2.894; H -4.707 1.310 1.690; H -3.978 -0.307 1.633; H -3.970 1.620 -0.744; H -2.266 1.500 -1.162; H -3.196 0.034 -0.742; H -3.276 3.351 1.045; H -2.129 2.863 2.303; H -1.563 3.095 0.641; C 0.589 2.071 -2.912; C 1.229 2.369 -1.561; C 1.424 3.870 -1.395; C 2.572 1.657 -1.443; O 0.351 1.978 -0.518; H 0.438 0.994 -3.042; H -0.382 2.564 -2.984; H 1.215 2.417 -3.737; H 0.461 4.380 -1.450; H 2.077 4.271 -2.173; H 1.867 4.082 -0.421; H 2.996 1.806 -0.450; H 3.279 2.028 -2.187; H 2.467 0.579 -1.606; C 3.073 0.066 3.075; C 1.628 0.361 2.698; C 0.677 -0.285 3.697; C 1.398 1.864 2.640; O 1.445 -0.243 1.418; H 3.246 -1.011 3.089; H 3.305 0.470 4.063; H 3.751 0.515 2.348; H 0.837 -1.365 3.719; H -0.357 -0.089 3.412; H 0.845 0.108 4.702; H 0.369 2.089 2.362; H 2.059 2.325 1.905; H 1.597 2.314 3.616"}}, {"species": "Bi(OtBu)2", "name": "bis(tert-butoxo)bismuth", "formula": "C8H18BiO2", "spin": "doublet", "⟨S²⟩_in_ωB97M-V": 0.753, "starts_relaxed": {"by the learned potential": 32, "by DFT, until clearly higher": 3}, "in_PBE0-D3(BJ)": {"bonds_to_the_centre": [{"ligand": "OtBu", "count": 1, "distances_Å": {"Bi–O": 2.073}, "bond_order": 0.76, "relaxed_force_constant_N_per_m": 244, "ligand's_intrinsic_charge_e": -0.47}, {"ligand": "OtBu", "count": 1, "distances_Å": {"Bi–O": 2.055}, "bond_order": 0.82, "relaxed_force_constant_N_per_m": 262, "ligand's_intrinsic_charge_e": -0.45}], "angles_degrees": {"O–Bi–O": [98]}, "centre's_charge_e": {"intrinsic": 0.92, "Bader": 1.19}, "centre's_intrinsic_spin_population": 0.91, "dipole_moment_D": 1.51, "highest_filled_level_eV": -5.29, "orbital_gap_eV": 2.89, "zero_point_energy_kJ_per_mol": 656.0, "entropy_at_298_K_J_per_mol_K": 530, "strongest_harmonic_infrared_bands_[cm⁻¹,km/mol]": [[958, 192], [970, 94], [1208, 213], [1385, 87], [3133, 132]], "atoms_Å": "Bi 0.000 0.000 0.000; C -1.040 2.374 2.347; C -0.287 2.881 1.123; C -0.840 4.232 0.692; C 1.201 2.996 1.428; O -0.504 2.011 0.020; H -0.641 1.407 2.673; H -2.099 2.253 2.115; H -0.945 3.065 3.188; H -0.316 4.583 -0.198; H -0.720 4.975 1.483; H -1.901 4.143 0.452; H 1.380 3.693 2.249; H 1.612 2.024 1.718; H 1.744 3.345 0.550; C 2.490 0.056 -3.532; C 1.510 0.799 -2.636; C 0.127 0.821 -3.274; C 1.993 2.222 -2.384; O 1.497 0.083 -1.405; H 2.593 0.557 -4.497; H 2.146 -0.965 -3.703; H 3.471 0.012 -3.056; H -0.243 -0.197 -3.416; H 0.159 1.312 -4.248; H -0.579 1.373 -2.647; H 2.104 2.768 -3.324; H 2.960 2.202 -1.878; H 1.278 2.752 -1.754"}}, {"species": "OtBu", "name": "tert-butoxyl radical", "formula": "C4H9O", "smiles": "CC(C)(C)[O]", "spin": "doublet", "⟨S²⟩_in_ωB97M-V": 0.754}], "run_times": ["search over shapes, conformers and spins, with the learned potential OrbMol-v2, 3 runs (14 to 43 atoms): 17 to 758 s each on 4 vCPUs (AMD EPYC, Intel Xeon).", "PBE0-D3(BJ) relaxations and vibrations, in the DFT code, 2 runs (29 to 43 atoms): 780 to 931 s each on 16 vCPUs (AMD EPYC).", "single points in four functionals, with PBE0's charges and bond orders, in the DFT code, 2 runs (29 to 43 atoms): 143 to 402 s each on 16 vCPUs (AMD EPYC).", "PBE0-D3(BJ) relaxations and vibrations, in the DFT code (14 atoms): 50 s on 4 vCPUs (AMD EPYC).", "single points in four functionals, with PBE0's charges and bond orders, in the DFT code (14 atoms): 85 s on 4 vCPUs (AMD EPYC).", "PBE0 single points without and with spin–orbit coupling, in the DFT code (43 atoms): 42 s on 16 vCPUs (AMD EPYC).", "CCSD(T), not tried on CPUs once it had given no value on a GPU: 2 s on 4 vCPUs (AMD EPYC).", "PBE0 single points without and with spin–orbit coupling, in the DFT code (29 atoms): 117 s on 8 vCPUs (AMD EPYC).", "CCSD(T) in a triple-zeta basis, and MP2 in a quadruple-zeta one, in the DFT code (29 atoms): 147 s on one H200.", "PBE0 single points without and with spin–orbit coupling, in the DFT code (14 atoms): 50 s on 4 vCPUs (AMD EPYC).", "CCSD(T) in a triple-zeta basis, and MP2 in a quadruple-zeta one, in the DFT code (14 atoms): 158 s on 16 vCPUs (AMD EPYC).", "PBE0-D3(BJ) single points of the two unrelaxed fragments, in the DFT code (29 atoms): 25 s on 16 vCPUs (AMD EPYC)."]}